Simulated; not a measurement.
{"formula": "TaFeNiAl", "space_group": "F-43m", "property": "plasma frequency and Fermi velocity", "method": {"name": "r²SCAN", "program": "The DFT code and BoltzTraP2 26.3.1", "known_error": "In our tests on 28 metals, its plasma frequencies missed the measured ones by 13% in the median and were mostly too high, most of all in the magnets Fe and FeSn, at 1.7 and 2.6 times the measured."}, "notes": ["BoltzTraP2 interpolated the bands from 145 irreducible k-points. The sums over the Fermi surface are at 300 K, without spin–orbit coupling. The plasma frequency is Drude's, unscreened. All electrons are taken to have one mean free path λ, which isn't calculated. Correlations that make electrons heavier are left out.", "These are the figures of the magnetic order that is given, and can change much with that order.", "The remaining notes are on the crystal's structure and ground state.", "r²SCAN puts the magnetic metals Cr, Fe and Co too low in energy beside many of their compounds, so one that has been made can seem unstable, most of all where that element is among its competing phases.", "r²SCAN can give a metal moments that are too large, or that the real one lacks, and can choose the wrong order."], "values": {"plasma_frequency_eV": 2.02, "rms_fermi_velocity_1e5_m_per_s": 3.3, "resistivity_times_mean_free_path_1e-16_ohm_m2": 40.9, "spin_polarisation_of_current_percent": 99}, "structure": {"cell": {"a": 5.949}, "sites": [["Ta", "4a", 0, 0, 0], ["Fe", "4c", 0.25, 0.25, 0.25], ["Ni", "4d", 0.75, 0.75, 0.75], ["Al", "4b", 0.5, 0.5, 0.5]], "relaxed_in": "r²SCAN", "starting_structure": "a calculated one from the Open Quantum Materials Database"}, "ground_state": {"method": "r²SCAN", "program": "dft", "energy_above_hull_meV_per_atom": 28, "magnetic_order": "ferromagnetic"}, "notes_on_the_results": {"notes": ["The mean plasma frequency is 2.02 eV for the majority spin and 0.12 eV for the minority spin, which add in squares. In these sums the two spins have 0.18 and 0.01 states per eV and atom, with root-mean-square velocities of 3.36 and 0.98 × 10⁵ m/s. With one relaxation time, the current's spin polarisation is 99%, in favour of the majority spin."]}, "run_times": {"this_property": ["r²SCAN single point with band energies, 3 runs (4 atoms, 16×16×16 k-mesh, spin-polarised): from 29 s (bands at 145 k-points) to 44 s (bands at 320 k-points) on 4 vCPUs (Intel Xeon), summing to 1.7 min.", "BoltzTraP2, band interpolation and Boltzmann transport, 2 runs (4 atoms, 4 bands): 7 s (56 irreducible k-points) and 7 s (145 irreducible k-points) on 4 vCPUs (AMD EPYC).", "Together these used 7.8 vCPU-minutes."]}}